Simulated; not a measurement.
{"formula": "Sc2PdPtSb2", "space_group": "Pm", "property": "refractive index and optical absorption", "method": {"name": "r²SCAN by independent particles, moved to HSE06's gap, without excitons, local fields, phonons or spin–orbit coupling", "program": "dft", "known_error": "In our tests on 54 crystals with direct gaps over 1.2 eV, it missed the refractive index measured below the gap by 3% on average, while Abbe numbers were about a quarter too high, and absorption near the edge was often only half the measured."}, "notes": ["If p, d or f levels of Pt and Sb form a band edge, spin–orbit coupling mixes them, which can brighten a weak or forbidden transition, though not one that parity forbids.", "The onsets share the error of HSE06's gap. In our tests on nine compounds of Pd, Pt or Ir without moments, none an oxide, fluoride or chloride, HSE06 missed the measured gap by 0.3 eV on average, either way.", "The remaining notes are on the crystal's structure and ground state.", "With spin–orbit coupling a gap in r²SCAN is usually too narrow, so it needn't be nearer the real one than the gap without."], "caution": "Some of these results are doubtful; see the notes after them.", "values": {"refractive_index_at_long_wavelengths": 3.94, "electronic_permittivity": 15.5, "refractive_index_at_589_nm": 4.63, "refractive_index_at_589_nm_by_polarisation": {"nearly perpendicular to the bc plane": 4.63, "at 8° from c": 4.63, "along b": 4.64}, "birefringence_at_long_wavelengths": 0.007, "birefringence_at_589_nm": 0.017, "abbe_number": null, "onset_of_direct_absorption_at_1_per_μm_eV": 1.39, "onset_above_band_gap_eV": 0.82, "onset_of_direct_absorption_at_10_per_μm_eV": 1.56, "direct_absorption_at_589_nm_per_μm": 31, "efficiency_of_an_ideal_solar_cell_0.5_μm_thick_by_direct_absorption_percent": 10.0}, "structure": {"cell": {"a": 7.774, "b": 4.488, "c": 14.884, "beta": 100.02}, "sites": [["Sc", "1a", 0, 0, 0], ["Sc", "1a", 0.2497, 0, 0.749], ["Sc", "1a", 0.4991, 0, 0.4991], ["Sc", "1a", 0.7493, 0, 0.2492], ["Sc", "1b", 0.001, 0.5, 0.5], ["Sc", "1b", 0.2508, 0.5, 0.2495], ["Sc", "1b", 0.5007, 0.5, 1], ["Sc", "1b", 0.7507, 0.5, 0.7496], ["Pd", "1a", 0.0627, 0, 0.1878], ["Pd", "1a", 0.5629, 0, 0.6871], ["Pd", "1a", 0.8131, 0, 0.4369], ["Pd", "1b", 0.5629, 0.5, 0.1873], ["Pt", "1a", 0.3118, 0, 0.9362], ["Pt", "1b", 0.0626, 0.5, 0.6877], ["Pt", "1b", 0.3118, 0.5, 0.4368], ["Pt", "1b", 0.8131, 0.5, 0.9364], ["Sb", "1a", 0.1239, 0, 0.3742], ["Sb", "1a", 0.3751, 0, 0.125], ["Sb", "1a", 0.6248, 0, 0.8742], ["Sb", "1a", 0.874, 0, 0.624], ["Sb", "1b", 0.1256, 0.5, 0.8748], ["Sb", "1b", 0.3763, 0.5, 0.6248], ["Sb", "1b", 0.6262, 0.5, 0.3745], ["Sb", "1b", 0.8755, 0.5, 0.1252]], "relaxed_in": "r²SCAN", "starting_structure": "a calculated one from the Open Quantum Materials Database"}, "ground_state": {"method": "r²SCAN", "program": "dft", "energy_above_hull_meV_per_atom": 2, "magnetic_order": "none"}, "notes_on_the_results": {"notes": ["Every transition is moved up by 0.16 eV, which makes the least direct gap 0.66 eV, as in HSE06. The band gap in HSE06 is 0.57 eV, and without phonons nothing is absorbed between the two.", "The transition across r²SCAN's least direct gap, at Γ, is weak: its Kane energy 2|p|²/m is 0.06 eV, as a mean over polarisations. That is summed over the 3 transitions within about 0.03 eV of the lowest. The first transition at that point whose mean Kane energy is 1 eV or more lies 0.73 eV higher.", "Direct absorption that is under 1 per μm, but can still matter in a thick piece, begins at the least direct gap of 0.66 eV.", "The polarisations' onsets lie close together: their spread, from where one reaches 1 per μm to where all do, is 0.01 eV.", "Up to 8 eV, the mean ε₂, smoothed by 0.1 eV, has 5 peaks, of which the lowest in energy and the most prominent are 23 at 3.0 eV, 14 at 4.4 eV, 13 at 5.8 eV and 10 at 6.8 eV.", "Light of 589 nm lies above the direct gap, so the index there is the real part of a complex one, which we haven't tested and which can change fast with the wavelength. The mean index doesn't rise from 656 nm to 486, where it is 4.84 and 4.47, so it has no Abbe number.", "Sunlight (AM1.5G) offers 63.8 mA/cm² above the band gap of 0.57 eV, of which a film 500 nm thick on a mirror, with no reflection at its front, absorbs 37.2 by direct transitions. With only the radiative loss of a perfect absorber with that gap, a film's efficiency would be 10.0%.", "Spin–orbit coupling, which is left out, narrows the least direct gap by 0.12 eV, and may move the onsets by as much.", "The remaining notes are on the crystal's structure and ground state.", "The ground state's band edges weren't searched for again with spin–orbit coupling, so its gap with that may be too wide.", "Without spin–orbit coupling, a narrow gap in r²SCAN of a compound of Sb, Te, Hg or Tl can be too wide as well as too narrow."]}, "run_times": {"this_property": ["HSE06 single point with band energies (24 atoms, 32 k-points, bands at 3 k-points): 70 s on 32 vCPUs (AMD EPYC).", "r²SCAN single point with independent-particle optics (24 atoms, 70 k-points, 353 bands, k·p interpolation between the k-points): 2.6 min on 16 vCPUs (AMD EPYC).", "r²SCAN single point with independent-particle optics (24 atoms, 70 k-points, 1 k-point for the optics, 115 empty bands): 61 s on 16 vCPUs (AMD EPYC).", "Together these used 96 vCPU-minutes."]}}